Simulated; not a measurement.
{"material": "amorphous Hf₅₄Lu₄₆ oxynitride with 29% N", "family": "amorphous high-κ oxides", "design": {"base": "Hf", "second": "Lu", "second_percent": 46, "third": null, "third_percent": 0, "fourth": null, "fourth_percent": 0, "nitrogen": 29}, "nominal_atomic_percent": {"Hf": 21.21, "Lu": 18.07, "N": 17.61, "O": 43.11}, "method": "One cell of this glass, which learned potentials quenched from the melt and DFT then relaxed. One cell's values scatter about the glass's. Springs kept the hot anions from pairing. So fast a quench leaves more disorder than a real glass has, and the composition may really crystallise or unmix. VASP then calculated the cells in r²SCAN+rVV10 at one k-point, without spin. A cell counts as relaxed if no force is over 0.15 eV/Å. A learned potential proposes how the ions follow a strain or a field, and directions in which it slides are pinned. That can leave one cell's modulus a fifth too high. The moduli are Voigt's averages, an upper bound. Neighbours are counted within 1.32 times the cation's usual distance to its three nearest anions, and their means are over the cations. The mean bond length averages each kind of bond's median. The formation energy is from the elements' crystals and molecules, whose runs had their own cutoff and k-meshes, with no correction. The electrons' responses are plain r²SCAN's. The spectrum is of independent electrons on a finer mesh, with the empty bands raised by HSE06's shift. Tauc's line is fitted where α is 30,000 to 200,000 per cm, and no gap is given where it ends well below the cells' lowest transitions. The index is at 633 nm, from ε∞ in a finite field, with that spectrum's dispersion.", "check_against_measurements": {"summary": "Against measurements on dense films and bulk glasses of oxides and oxynitrides, this method's mean error, and its root-mean-square error in a change, were: density 1% low and 5% (45 cases); Young's modulus 18% low and 21% (29 cases); index 1% high and 3% (34 cases); dielectric constant κ 3% low and 37% (76 cases); Tauc gap 13% low and 23% (31 cases, and 1 with no value). Over amorphous materials of all sorts, they were 1% high and 2% for 50 bond lengths, and 1% high and 13% for 53 coordination numbers. No formation energy or thermal conductivity was compared.", "properties": {"density": {"bar": "met", "least_change_taken_as_resolved": "12%"}, "Young's modulus": {"bar": "missed, with an error in a change of 21% (23% among films), against a bar of 11% and 64% for predicting no change", "least_change_taken_as_resolved": "26%"}, "refractive index": {"bar": "missed, with an error in a change of 4.1% among films, against a bar of 3.5% and 19% for predicting no change", "least_change_taken_as_resolved": "7%"}, "dielectric constant κ": {"bar": "missed, with an error in a change of 37% (45% among films), against a bar of 15% and 90% for predicting no change", "least_change_taken_as_resolved": "57%"}, "Tauc gap": {"bar": "missed, with an error in a change of 23%, against a bar of 9% and 39% for predicting no change", "least_change_taken_as_resolved": "26%"}, "mean bond length": {"bar": "missed, with an error in a change of 2.7% among films, against a bar of 2% and 22% for predicting no change", "least_change_taken_as_resolved": "4%"}, "mean coordination number": {"bar": "missed, with an error in a change of 13% (15% among films), against a bar of 10% and 69% for predicting no change", "least_change_taken_as_resolved": "17%"}}}, "atoms_in_the_cell": {"Hf": 21, "Lu": 18, "N": 18, "O": 42}, "density_g_per_cm3": 9.955, "youngs_modulus_gpa": 157.516, "mean_coordination": 6.0, "mean_bond_length_angstrom": 2.185, "formation_energy_ev_per_atom": -3.125, "static_dielectric_constant": 22.531, "refractive_index": 2.297, "tauc_gap_ev": 3.483, "bulk_modulus_gpa": 137.255, "shear_modulus_gpa": 60.179, "electronic_dielectric_constant": 5.009, "hse06_gap_between_levels_at_gamma_ev": 3.571, "failures": [], "structure_from_the_learned_potential": {"cubic_cell_side_angstrom": 10.979, "positions_angstrom": {"Hf": [[7.402, 9.834, 8.843], [0.672, 4.024, 5.904], [10.003, 4.202, 2.617], [4.1, 7.509, 8.906], [5.344, 1.529, 10.512], [9.72, 1.744, 7.355], [6.671, 7.462, 6.901], [3.834, 2.396, 5.107], [8.057, 3.199, 10.398], [5.658, 9.749, 1.039], [10.81, 10.026, 8.956], [9.436, 6.61, 8.257], [3.833, 7.125, 1.509], [0.087, 1.852, 0.327], [6.498, 1.731, 7.138], [5.576, 3.949, 1.935], [7.093, 4.502, 7.74], [2.922, 1.988, 1.836], [10.038, 9.544, 5.53], [2.335, 1.939, 8.421], [4.067, 4.834, 6.98]], "Lu": [[9.015, 9.383, 1.179], [7.536, 3.755, 4.694], [7.149, 9.894, 4.712], [7.879, 1.268, 2.476], [0.726, 8.057, 3.241], [2.205, 4.776, 3.202], [0.035, 1.187, 3.644], [9.613, 6.379, 5.031], [3.141, 4.619, 10.426], [2.653, 10.28, 10.676], [3.97, 10.249, 6.835], [4.17, 7.419, 4.641], [1.478, 7.331, 7.216], [6.828, 6.343, 10.414], [7.079, 6.963, 2.932], [3.078, 10.13, 3.047], [10.787, 4.171, 9.286], [0.887, 7.222, 0.118]], "N": [[6.401, 10.639, 10.346], [5.66, 5.961, 8.219], [4.277, 0.251, 1.346], [0.945, 2.925, 2.216], [8.058, 5.964, 6.582], [5.493, 3.519, 6.156], [8.417, 5.345, 3.455], [3.172, 1.301, 6.705], [4.262, 3.086, 0.554], [0.207, 5.097, 4.104], [8.405, 4.905, 9.219], [10.912, 5.542, 7.148], [8.118, 2.865, 6.629], [9.665, 2.165, 9.474], [2.687, 4.074, 5.502], [3.673, 6.842, 6.682], [6.41, 2.681, 9.03], [5.123, 5.876, 2.656]], "O": [[4.654, 6.219, 10.728], [0.54, 10.071, 3.968], [5.816, 0.279, 5.804], [0.299, 7.871, 5.388], [3.736, 0.831, 9.464], [2.221, 8.675, 1.621], [3.505, 9.381, 4.993], [3.267, 3.772, 8.46], [9.151, 9.824, 10.013], [0.951, 9.062, 10.207], [7.206, 10.2, 2.443], [10.583, 10.867, 7.049], [6.977, 2.062, 0.766], [9.775, 0.6, 1.539], [6.41, 2.682, 3.32], [10.428, 7.875, 1.565], [9.164, 2.655, 3.466], [8.107, 9.042, 6.521], [7.053, 4.686, 0.699], [2.733, 1.137, 3.757], [2.367, 6.504, 9.248], [2.257, 5.775, 1.103], [9.812, 3.646, 0.622], [2.804, 9.017, 8.212], [10.789, 2.252, 5.483], [7.254, 7.934, 0.949], [3.84, 3.338, 3.145], [4.776, 8.634, 2.628], [1.049, 0.615, 9.492], [7.755, 7.75, 8.862], [8.984, 0.048, 4.552], [0.581, 2.86, 7.72], [1.418, 3.189, 10.332], [10.527, 6.25, 9.901], [1.575, 0.578, 1.113], [7.978, 0.458, 7.789], [2.555, 6.89, 3.433], [5.59, 8.982, 7.949], [6.284, 7.822, 4.912], [8.969, 8.288, 4.079], [4.276, 8.64, 10.804], [10.558, 8.34, 7.842]]}}, "structure_relaxed_by_dft": {"cubic_cell_side_angstrom": 10.927, "positions_angstrom": {"Hf": [[7.374, 9.776, 8.846], [0.689, 4.028, 5.861], [9.957, 4.264, 2.551], [4.097, 7.49, 8.882], [5.321, 1.518, 10.459], [9.728, 1.708, 7.274], [6.654, 7.435, 6.873], [3.85, 2.344, 5.065], [8.035, 3.137, 10.354], [5.626, 9.701, 1.045], [10.695, 10.012, 8.956], [9.407, 6.553, 8.26], [3.821, 7.082, 1.51], [0.085, 1.806, 0.31], [6.51, 1.709, 7.116], [5.597, 3.884, 1.948], [7.035, 4.47, 7.711], [2.919, 1.987, 1.785], [9.971, 9.584, 5.369], [2.324, 1.949, 8.374], [4.039, 4.824, 6.904]], "Lu": [[9.015, 9.287, 1.276], [7.54, 3.764, 4.703], [7.023, 9.868, 4.68], [7.881, 1.26, 2.523], [0.687, 7.898, 3.237], [2.225, 4.726, 3.172], [0.143, 1.256, 3.555], [9.546, 6.4, 5.035], [3.145, 4.597, 10.369], [2.647, 10.216, 10.558], [3.894, 10.237, 6.836], [4.131, 7.435, 4.635], [1.461, 7.327, 7.213], [6.825, 6.285, 10.377], [7.039, 6.941, 2.905], [2.948, 10.083, 2.998], [10.743, 4.118, 9.264], [0.921, 7.19, 0.085]], "N": [[6.331, 10.598, 10.291], [5.626, 5.942, 8.192], [4.233, 0.262, 1.323], [0.949, 2.945, 2.18], [8.015, 5.912, 6.562], [5.497, 3.5, 6.154], [8.385, 5.354, 3.445], [3.058, 1.304, 6.619], [4.264, 3.085, 0.548], [0.221, 5.133, 4.073], [8.36, 4.852, 9.204], [10.892, 5.531, 7.117], [8.129, 2.827, 6.606], [9.655, 2.057, 9.433], [2.705, 4.06, 5.438], [3.653, 6.862, 6.678], [6.389, 2.641, 8.995], [5.106, 5.828, 2.636]], "O": [[4.658, 6.195, 10.675], [0.517, 10.011, 3.823], [5.705, 0.324, 5.781], [0.266, 7.914, 5.412], [3.76, 0.817, 9.33], [2.179, 8.56, 1.597], [3.426, 9.386, 4.976], [3.259, 3.785, 8.39], [9.057, 9.765, 10.046], [0.824, 9.122, 10.308], [7.141, 10.151, 2.455], [10.535, 10.754, 6.975], [6.914, 2.077, 0.808], [9.752, 0.603, 1.549], [6.383, 2.634, 3.379], [10.344, 7.655, 1.558], [9.173, 2.712, 3.431], [8.112, 8.963, 6.419], [7.086, 4.653, 0.744], [2.631, 1.157, 3.725], [2.345, 6.511, 9.246], [2.254, 5.725, 1.099], [9.79, 3.599, 0.583], [2.756, 9.028, 8.284], [10.769, 2.239, 5.434], [7.206, 7.93, 0.923], [3.862, 3.273, 3.123], [4.723, 8.607, 2.636], [1.077, 0.609, 9.408], [7.723, 7.702, 8.802], [8.844, 0.126, 4.486], [0.578, 2.859, 7.663], [1.469, 3.128, 10.274], [10.455, 6.159, 9.91], [1.566, 0.552, 1.111], [7.957, 0.403, 7.728], [2.557, 6.842, 3.42], [5.555, 8.946, 7.917], [6.263, 7.772, 4.882], [8.947, 8.302, 3.922], [4.249, 8.594, 10.77], [10.542, 8.257, 7.991]]}}, "run_times": ["melt and quench on the learned potential PET-MAD-S 1.6 (with VASP's single points, to correct its pressure), 6 runs (99 to 102 atoms): 9,122 to 17,584 s each on 4 vCPUs (AMD EPYC).", "r²SCAN+rVV10 relaxation in VASP, 6 runs (99 to 102 atoms): 1,783 to 10,842 s each on 16 vCPUs (AMD EPYC, Intel Xeon).", "r²SCAN response to a field in VASP, 4 runs (99 to 102 atoms): 2,737 to 7,657 s each on 16 vCPUs (AMD EPYC, Intel Xeon).", "r²SCAN response to a field in VASP (again, by damped steps, as the Born charges had missed their sum rule) (102 atoms): 7,615 s on 16 vCPUs (AMD EPYC).", "r²SCAN+rVV10 force constants in VASP, 4 runs (99 to 102 atoms): 1,400 to 1,557 s each on 16 vCPUs (AMD EPYC, Intel Xeon).", "r²SCAN+rVV10 elastic constants in VASP, 6 runs (99 to 102 atoms): 1,861 to 2,772 s each on 16 vCPUs (AMD EPYC).", "HSE06 levels in VASP, 4 runs (99 to 102 atoms): 409 to 1,090 s each on 16 vCPUs (AMD EPYC, Intel Xeon).", "r²SCAN optical spectrum in VASP, 4 runs (99 to 102 atoms): 1,203 to 2,197 s each on 16 vCPUs (AMD EPYC)."]}